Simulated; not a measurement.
{"reaction": "[GaH2(SH)]2 → 2 GaH2(SH)", "what": "Splitting the dimer of dihydrido(sulfanyl)gallium, in the gas", "ligands": {"SH": "sulfanyl"}, "about": "Each species is calculated as one uncharged molecule in vacuum, in its lowest form found, whatever its form in a real solid, liquid or vapour. Molecules are chosen to fill series, and some have never been made.", "series": ["Splitting the dimer of MH2(SH), in the gas", "Splitting the dimer of Ga(SH)Z2, in the gas", "Splitting the dimer of GaH2Z, in the gas"], "method": {"program": "The DFT code, in Gaussian basis sets, with all electrons and scalar relativity (X2C).", "structures": "Shapes, conformers and spins were searched with the learned potential OrbMol-v2. The lowest few of each spin were then relaxed in PBE0-D3(BJ), which also gave the harmonic vibrations. That used x2c-TZVPPall on C and H, and the energies' basis on other atoms.", "energies": "Single points on those structures, each with a search for lower electronic states, in x2c-TZVPPall (quadruple zeta from K on) with added diffuse functions, and with no counterpoise correction. Open shells are unrestricted, and so is a singlet where that lowers it. Each species has the spin that is lowest in ωB97M-V, which is the main method. ωB97M(2) is a double hybrid.", "CCSD(T)": "On restricted Hartree–Fock orbitals, in x2c-TZVPPall, plus MP2's change on going to x2c-QZVPPall with added diffuse functions. Hf to Hg instead have cc-pwCVTZ-PP and cc-pwCVQZ-PP, with core potentials. The valence is correlated, with any shells just under it, and the rest is frozen. It isn't extrapolated to a complete basis.", "thermal_terms": "An ideal gas at 1 bar, of rigid rotors with PBE0-D3(BJ)'s unscaled harmonic vibrations. The entropy of modes under about 100 cm⁻¹ is damped by Grimme's formula. Only one conformer counts, so entropies and free energies of floppy molecules are rough. All the methods share these terms, and the spin–orbit shift.", "charges_and_bond_orders": "Intrinsic charges and spin populations come from the DFT code's own form of intrinsic atomic orbitals, and bond orders are Wiberg–Mayer indices in similar orbitals.", "spin_orbit_coupling": "Only degenerate radicals' first-order lowering is counted, from their PBE0 orbitals, or for a free atom from the DFT code's built-in PBE atom."}, "check_against_measurements": "This reaction counts as unchecked, as the check had too few cases like it. On 20 measured enthalpies of splitting dimers (halides of Li, Na, K, Al, Ga, In, Sn and Fe, and Al2Me6), ωB97M-V is off by a mean of 5 kJ/mol (3.1%), and passes the marks that were set beforehand.", "check_of_the_search": "Of 139 random reactions that were searched again, with 2.5 times the effort and other random starts, 0 of 263 species and 2 of 32 saddles came out over 4 kJ/mol lower. The largest fall in a barrier was 41 kJ/mol (13%). The reaction enthalpies moved by a mean of 0.1 kJ/mol (0.04%). That leaves out 1 whose repeat hadn't ended.", "products_less_reactants": {"enthalpy_at_298_K_kJ_per_mol": {"ωB97M-V": 119.4, "PBE0-D3(BJ)": 129.4, "r²SCAN-D4": 128.3, "ωB97M(2)": 122.6, "CCSD(T)": 122.2}, "agreement": "The 5 values agree on its sign. They span 10 kJ/mol, or 8% of ωB97M-V's.", "its_parts_kJ_per_mol": {"ωB97M-V electronic energy": 126.9, "spin–orbit shift": 0.0, "PBE0-D3(BJ) zero-point energy": -9.1, "heating to 298 K": 1.7}, "PBE0-D3(BJ)_entropy_at_298_K_J_per_mol_K": 181, "ωB97M-V_Gibbs_energy_at_1_bar_kJ_per_mol": {"298 K": 66, "500 K": 28, "700 K": -8}, "D3(BJ)_dispersion's_part_of_PBE0's_value_kJ_per_mol": 14.4}, "ceilings_on_the_rate": {"method": "A rough ceiling, as no path was searched: the equilibrium constant, times the rate at which the two products would rejoin if every collision of hard spheres 5 Å across did so, and at most kT/h. A barrier to rejoining, a change of spin or the need to line up makes the real rate lower, perhaps by powers of ten. It's the forward rate alone, in the high-pressure limit, so a small molecule at a reactor's pressure can be far slower, and a surface far faster. The rates aren't checked against measurements, and an error of 10 kJ/mol changes one 8-fold at 300 °C. The methods share their entropies, whose error can be tenfold too, and isn't in the spread.", "200 °C": {"log10_of_the_rate_per_s": {"ωB97M-V": 5.7, "PBE0-D3(BJ)": 4.7, "r²SCAN-D4": 4.8, "ωB97M(2)": 5.4, "CCSD(T)": 5.4}, "spread_across_methods_in_powers_of_ten": 1.1, "in_ωB97M-V": {"set_by": "the products' parting", "ΔH_kJ_per_mol": 117, "log10_of_the_prefactor_of_exp(−ΔH/RT)_per_s": 18.7}}, "300 °C": {"log10_of_the_rate_per_s": {"ωB97M-V": 8.0, "PBE0-D3(BJ)": 7.1, "r²SCAN-D4": 7.2, "ωB97M(2)": 7.7, "CCSD(T)": 7.8}, "spread_across_methods_in_powers_of_ten": 0.9, "in_ωB97M-V": {"set_by": "the products' parting", "ΔH_kJ_per_mol": 116, "log10_of_the_prefactor_of_exp(−ΔH/RT)_per_s": 18.6}}, "400 °C": {"log10_of_the_rate_per_s": {"ωB97M-V": 9.6, "PBE0-D3(BJ)": 8.8, "r²SCAN-D4": 8.9, "ωB97M(2)": 9.3, "CCSD(T)": 9.4}, "spread_across_methods_in_powers_of_ten": 0.8, "in_ωB97M-V": {"set_by": "the products' parting", "ΔH_kJ_per_mol": 115, "log10_of_the_prefactor_of_exp(−ΔH/RT)_per_s": 18.5}}}, "species": [{"species": "[GaH2(SH)]2", "name": "dihydrido(sulfanyl)gallium dimer", "formula": "H6Ga2S2", "spin": "singlet", "starts_relaxed": {"by the learned potential": 64, "by DFT, until clearly higher": 3}, "in_PBE0-D3(BJ)": {"bonds_to_the_centre": [{"ligand": "H", "count": 4, "distances_Å": {"Ga–H": 1.544}, "bond_order": 0.94, "relaxed_force_constant_N_per_m": 236, "ligand's_intrinsic_charge_e": -0.13}, {"ligand": "SH", "count": 2, "binds": "bridging", "distances_Å": {"Ga–S": [2.399, 2.4]}, "sum_of_those_bonds'_orders": 1.31, "ligand's_intrinsic_charge_e": -0.1}], "angles_degrees": {"H–Ga–H": [130], "H–Ga–S": [105, 108], "S–Ga–S": [94]}, "distance_between_the_centres_Å": 3.214, "bond_order_between_the_centres": 0.06, "centre's_charge_e": {"intrinsic": 0.37, "Bader": 1.22}, "dipole_moment_D": 1.58, "highest_filled_level_eV": -8.03, "orbital_gap_eV": 7.3, "zero_point_energy_kJ_per_mol": 129.4, "entropy_at_298_K_J_per_mol_K": 375, "strongest_harmonic_infrared_bands_[cm⁻¹,km/mol]": [[267, 62], [685, 273], [708, 330], [2008, 229], [2029, 308]], "atoms_Å": "Ga 0.000 0.000 0.000; H 0.797 0.561 -1.197; H 0.501 -0.567 1.346; S -1.685 1.647 0.455; H -2.106 1.095 1.604; Ga -3.047 0.289 -0.979; H -2.896 0.910 -2.383; H -4.321 -0.109 -0.204; S -1.537 -1.576 -0.956; H -1.960 -2.078 0.214"}}, {"species": "GaH2(SH)", "name": "dihydrido(sulfanyl)gallium", "formula": "H3GaS", "spin": "singlet", "starts_relaxed": {"by the learned potential": 24, "by DFT, until clearly higher": 3}, "in_PBE0-D3(BJ)": {"bonds_to_the_centre": [{"ligand": "H", "count": 2, "distances_Å": {"Ga–H": 1.544}, "bond_order": 0.93, "relaxed_force_constant_N_per_m": 236, "ligand's_intrinsic_charge_e": -0.15}, {"ligand": "SH", "count": 1, "distances_Å": {"Ga–S": 2.19}, "bond_order": 1.18, "relaxed_force_constant_N_per_m": 215, "ligand's_intrinsic_charge_e": -0.2}], "angles_degrees": {"H–Ga–H": [127], "H–Ga–S": [115, 118]}, "centre's_charge_e": {"intrinsic": 0.49, "Bader": 1.2}, "dipole_moment_D": 1.17, "highest_filled_level_eV": -7.73, "orbital_gap_eV": 6.21, "zero_point_energy_kJ_per_mol": 60.1, "entropy_at_298_K_J_per_mol_K": 278, "strongest_harmonic_infrared_bands_[cm⁻¹,km/mol]": [[404, 50], [601, 66], [742, 126], [2015, 100], [2029, 173]], "atoms_Å": "Ga 0.000 0.000 0.000; H -1.072 -0.132 -1.103; H -0.167 0.661 1.385; S 1.988 -0.830 -0.396; H 1.688 -1.274 -1.626"}}], "notes_on_the_results": {"remarks": ["The dimer is bridged by 2 SH."]}, "run_times": ["search over shapes, conformers and spins, with the learned potential OrbMol-v2, 2 runs (5 to 10 atoms): 20 to 85 s each on 4 vCPUs (AMD EPYC).", "PBE0-D3(BJ) relaxations and vibrations, in the DFT code, 2 runs (5 to 10 atoms): 107 to 328 s each on 4 vCPUs (AMD EPYC).", "single points in four functionals, with PBE0's charges and bond orders, in the DFT code, 2 runs (5 to 10 atoms): 31 to 94 s each on 4 vCPUs (AMD EPYC).", "CCSD(T) in a triple-zeta basis, and MP2 in a quadruple-zeta one, in the DFT code (10 atoms): 50 s on 16 vCPUs (AMD EPYC).", "CCSD(T) in a triple-zeta basis, and MP2 in a quadruple-zeta one, in the DFT code (5 atoms): 12 s on 4 vCPUs (AMD EPYC)."]}